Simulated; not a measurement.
{"formula": "Sb2Te5", "space_group": "C2/m", "property": "lattice thermal conductivity", "of": {"temperature_K": 300}, "method": {"name": "harmonic phonons by finite displacements in r²SCAN+rVV10", "program": "Our DFT code for the forces and phonopy 4.13 for the interpolation, with our own scripts for the force constants and sums", "known_error": "In our tests of r²SCAN, 11 of 136 crystals with a measured structure had an imaginary mode, and in 7 crystals whose lowest mode was at 20i to 73i cm⁻¹, VASP's lay within 9 cm⁻¹ of it."}, "notes": ["Wavevectors q are in the reciprocal axes of the conventional cell.", "The values leave out spin–orbit coupling.", "The remaining notes are on the crystal's structure and ground state.", "Without spin–orbit coupling, a narrow gap in r²SCAN+rVV10 of a compound of Sb, Te, Hg or Tl can be too wide as well as too narrow.", "With spin–orbit coupling a gap in r²SCAN+rVV10 is usually too narrow, so it needn't be nearer the real one than the gap without."], "values": {"conductivity_W_per_m_K": null}, "structure": {"cell": {"a": 15.301, "b": 4.145, "c": 9.238, "beta": 110.61}, "sites": [["Sb", "4i", 0.3756, 0, 0.6731], ["Te", "2a", 0, 0, 0], ["Te", "4i", 0.1339, 0, 0.5429], ["Te", "4i", 0.4239, 0, 0.1633]], "relaxed_in": "r²SCAN+rVV10", "starting_structure": "a calculated one from the Open Quantum Materials Database"}, "ground_state": {"method": "r²SCAN+rVV10", "program": "our DFT code", "energy_above_hull_meV_per_atom": 109, "magnetic_order": "none"}, "notes_on_the_results": {"notes": ["No conductivity was calculated, since the Boltzmann equation needs every phonon to be real.", "There are imaginary modes at 1 of the 6 wavevectors that were calculated. The lowest calculated mode is 7i cm⁻¹ at the zone-boundary point q = (1, 0, 0). It has 78% of its kinetic energy on Te and 22% on Sb, and moves the atoms mostly along c. Te moves furthest. So the crystal would probably distort at 0 K, unless zero-point motion prevents it. Heat can make such a structure stable, which harmonic phonons can't show. The interpolation between the waves goes down to 24i cm⁻¹, which may be its own error."]}, "run_times": {"this_property": ["Our DFT code, r²SCAN+rVV10 single point, 65 runs: from 11 s (7 atoms, 240 k-points) to 62 s (14 atoms, 120 k-points) on 16 vCPUs (AMD EPYC), summing to 39 min.", "Our DFT code, r²SCAN DFPT permittivity and Born charges with their ground state (7 atoms, 144 k-points, further k-points of its own for the field's response): 2.8 min on 16 vCPUs (AMD EPYC).", "phonopy, phonon spectrum and thermal properties from given force constants (7 atoms): 2 s on 4 vCPUs (Intel Xeon).", "phonopy, phonon density of states from given force constants (7 atoms): 2 s on 4 vCPUs (Intel Xeon).", "Together these used 11 vCPU-hours."]}}